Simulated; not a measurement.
{"subject": "A substitution in water: the B–O bond of O[B-:1](O)(O)[OH:2], attacked in water by H₂O₂, keeping its O–O bond, with 3 further water molecules", "context": "The etchant is met in peroxide baths. Clusters and etchants are crossed systematically, so this needn't be a workable etch, and one step's rate isn't a film's etch rate.", "cluster_smiles": "O[B-:1](O)(O)[OH:2]", "etchant_smiles": "[OH:3]O", "numbered_atoms": "1 is the centre, 2 leaves it, and 3 or an atom like it attacks. Protons on N, O, S and halogens are free to move, so the names are of the starting forms.", "total_charge": -1, "method": {"search": "A learned potential (OrbMol-v2), with a correction for the solvent that we fitted to DFT, searched at random for the complexes, intermediates and saddles, with protons passing directly or by way of the other molecules. It kept only paths on which the named etchant breaks the named bond, though a water may bind the centre too, and which leave the cluster's other bonds whole. So an attack by another of the molecules, on another bond or on a capping group may be faster. Most of that search ran on a quicker network that we taught to copy the potential, which then refined the lowest. All structures are closed shells, so no path by way of radicals, or of the solid's own electrons and holes, was searched.", "structures_and_vibrations": "B3LYP-D4 in PySCF, in a C-PCM continuum of water with SMD's radii (but at least 2 Å for metals), then converged the lowest candidates, followed each saddle downhill to both its ends by relaxations in short steps, and gave the vibrations, by differences of its forces. Its basis is def2-SVP on H to F, and def2-TZVP on heavier atoms without the main groups' f functions, with diffuse functions on N, chalcogens and halogens. Every structure, vibration and energy here is from DFT or beyond. ", "energies": "Final energies are single points by PySCF, in the def2-TZVPD basis with density fitting, in SMD's continuum of water at 25 °C, with SMD18's radii for Br and I and at least 2 Å for each metal. Elements past Kr have def2's scalar-relativistic core potentials, and there is no other relativity, no spin–orbit coupling and no counterpoise correction. The second continuum is C-PCM, with 1.2 times the van der Waals radii (1.32 Å for H, and at least 2.4 Å for metals) and no surface tensions. The values in a vacuum are on the same structures. There most ions with two or more negative charges don't bind their last electrons, which only the basis holds in. CCSD(T) is a composite estimate of its basis limit in a vacuum, with ωB97M-V's solvation energy added: Hartree–Fock in quadruple zeta, MP2's correlation extrapolated from triple and quadruple zeta (both by PySCF), and Psi4's DLPNO-CCSD(T) less its local MP2 in triple zeta, with its normal cut-offs, but for a tight one on pairs and looser ones on triples. The bases are jun-cc-pV(n+d)Z for H, B to F and Al to Cl, cc-pwCVnZ for the d block, and aug-cc-pwCVnZ less its highest diffuse shell for the heavier p block, with core potentials from Cu on. The d block's outer cores and the heavier p block's d shells are correlated, and other cores are frozen. On 14 small reactions of ours, the local approximation was 0.014 eV (0.6% of their mean size) from canonical CCSD(T) on average, and at most 0.04 eV (3%), and bound every complex a little too weakly.", "charges_and_bond_orders": "Charges, Wiberg's bond orders (both in intrinsic atomic orbitals) and frontier levels are ωB97M-V's in SMD. Atoms are numbered by their lines in that point's own structure, and angles are in degrees.", "free_energies": "A free energy adds to each method's energy the zero-point and thermal terms of a rigid rotor and harmonic oscillator, with Grimme's free-rotor entropy for soft modes, at 1 mol/L. Each state is the lowest arrangement that was found for it, with no symmetry number or entropy of conformers, so values are for one bond. Changes of conformer and of hydrogen bonds, the moves of protons away from an intermediate's centre or within the reactants' and products' complexes, and a metal's uptake of water are all taken to be fast.", "barriers_and_rates": "The barrier is the largest rise in free energy along the path, from the separate reactants, their complex, or any intermediate that is reached before that rise's top. B3LYP-D4, with estimated thermal terms, judges which minima off the path are so reached. But where such a minimum seemed deep enough to raise the barrier, and its way in lay within about 30 kJ/mol of that top, ωB97M-V at 25 °C settles it for all methods. Every method's barrier is along the path that is lowest by ωB97M-V, which needn't be its own lowest. Rates are Eyring's, with no tunnelling or recrossing. The continuum is that of pure water at 25 °C at every temperature, which is a rough stand-in for a hot or concentrated bath, and its own entropy is counted in the energy. Bringing molecules together costs a gas's entropy here, so a barrier from the separate reactants probably grows too fast with temperature, by roughly 15 kJ/mol in 100 K, and these rates give no reliable activation energy."}, "known_errors": "These calculations missed their check against measurements, in every method. On 31 measured rates of molecules in water, ωB97M-V's barriers are 13 kJ/mol (17%) off on average, which is over a hundredfold in rate. It orders 49 of 53 clearly different pairs of molecules' rates rightly, but its differences are about as far off as the measured ones are large. Against 19 etch rates of Si, Ge and their compounds, each taken as one site's barrier, it's 27 kJ/mol (30%) off, and orders only 16 of 21 clear pairs rightly, so it doesn't predict selectivities. Its 22 activation energies are 30 kJ/mol (51%) too low on average. No molecule tested an oxidation, fluoride's attack on Si, or any bond of Si or Ge but Si–O, and nothing tested HfO₂, ZrO₂, a low-k film or any III–V compound but AlN. For four reactions of fluoroborates, ωB97M-V's barriers are 16 kJ/mol (17%) off on average. In our own tests, three new searches in place of the one, with an earlier and less thorough way of following them up, moved 102 barriers by 4 kJ/mol (6%) on average, 13 of them by over 10, and by at most 26. Converging and vibrating the structures again in a triple-zeta basis on every atom moved 21 smaller cases' barriers by 1.2 kJ/mol (1.4%) on average, and by at most 4. The forces leave out the grid's response. Adding it, on a finer grid, moved 34 structures' free energies by 0.3 kJ/mol on average (0.4% of a typical barrier), and by at most 3.", "separate_reactants": {"about": "The zero of every level is the cluster alone at 1 mol/L, and the etchant together with its waters at 1 mol/L, each in the continuum.", "cluster": {"centre": "B2", "centre's_charge": 0.91, "centre's_neighbours": [{"atoms": "B2–O5", "group": "OH, which leaves", "length_ang": 1.48, "bond_order": 0.77, "charge": -0.86, "hydrogen_bonds_accepted": 0}, {"atoms": "B2–O1", "group": "OH", "length_ang": 1.48, "bond_order": 0.77, "charge": -0.86, "hydrogen_bonds_accepted": 0, "angle_from_the_leaving_atom": 108}, {"atoms": "B2–O3", "group": "OH", "length_ang": 1.48, "bond_order": 0.77, "charge": -0.86, "hydrogen_bonds_accepted": 0, "angle_from_the_leaving_atom": 108}, {"atoms": "B2–O4", "group": "OH", "length_ang": 1.48, "bond_order": 0.77, "charge": -0.86, "hydrogen_bonds_accepted": 0, "angle_from_the_leaving_atom": 113}], "highest_filled_eV": -10.08, "lowest_empty_eV": 0.796}, "etchant_with_its_waters": {"molecules": "H₂O₂ + 3 H₂O", "highest_filled_eV": -10.452}}, "mechanism": "dissociative: the bond breaks before the new group binds", "lowest_path_found": [{"point": "the reactants' complex", "molecules": "BH₄O₄⁻ + H₂O₂ + 3 H₂O", "free_energy_at_25_C_kJ_per_mol": {"ωB97M-V": 4.1, "PBE0-D3(BJ)": -0.1, "r²SCAN-D4": -6.8, "LC-ωPBE-D3(BJ)": 7.8, "CCSD(T)": 8.6, "ωB97M-V in C-PCM": -14.5}, "energy_without_thermal_terms_by_ωB97M-V_kJ_per_mol": -57.9, "centre": "B2", "centre's_charge": 0.89, "centre's_neighbours": [{"atoms": "B2–O5", "group": "OH, which leaves", "length_ang": 1.484, "bond_order": 0.75, "charge": -0.77, "hydrogen_bonds_accepted": 1}, {"atoms": "B2–O1", "group": "OH", "length_ang": 1.477, "bond_order": 0.76, "charge": -0.78, "hydrogen_bonds_accepted": 1, "angle_from_the_leaving_atom": 104}, {"atoms": "B2–O3", "group": "OH", "length_ang": 1.466, "bond_order": 0.82, "charge": -0.83, "hydrogen_bonds_accepted": 0, "angle_from_the_leaving_atom": 113}, {"atoms": "B2–O4", "group": "OH", "length_ang": 1.494, "bond_order": 0.73, "charge": -0.76, "hydrogen_bonds_accepted": 2, "angle_from_the_leaving_atom": 111}]}, {"point": "saddle 1", "what": "Between the two ends of its descents, B2–O5 breaks and H15 moves from O6 to O5.", "unstable_mode_per_cm": "234i", "that_mode_mostly_changes": ["B2–O5"], "free_energy_at_25_C_kJ_per_mol": {"ωB97M-V": 48.4, "PBE0-D3(BJ)": 43.8, "r²SCAN-D4": 31.4, "LC-ωPBE-D3(BJ)": 57.0, "CCSD(T)": 55.0, "ωB97M-V in C-PCM": 30.7}, "energy_without_thermal_terms_by_ωB97M-V_kJ_per_mol": -7.8, "centre": "B2", "centre's_charge": 0.93, "centre's_neighbours": [{"atoms": "B2–O5", "group": "OH₂, which leaves", "length_ang": 2.014, "bond_order": 0.27, "charge": -0.74, "hydrogen_bonds_accepted": 0}, {"atoms": "B2–O1", "group": "OH", "length_ang": 1.389, "bond_order": 0.95, "charge": -0.8, "hydrogen_bonds_accepted": 0, "angle_from_the_leaving_atom": 99}, {"atoms": "B2–O3", "group": "OH", "length_ang": 1.4, "bond_order": 0.93, "charge": -0.78, "hydrogen_bonds_accepted": 0, "angle_from_the_leaving_atom": 101}, {"atoms": "B2–O4", "group": "OH", "length_ang": 1.415, "bond_order": 0.87, "charge": -0.76, "hydrogen_bonds_accepted": 1, "angle_from_the_leaving_atom": 100}]}, {"point": "intermediate 1", "what": "an intermediate with the bond broken and nothing in its place", "molecules": "BH₃O₃ + HO₂⁻ + 4 H₂O", "free_energy_at_25_C_kJ_per_mol": {"ωB97M-V": 12.0, "PBE0-D3(BJ)": -0.3, "r²SCAN-D4": -8.6, "LC-ωPBE-D3(BJ)": 16.9, "CCSD(T)": 14.6, "ωB97M-V in C-PCM": -9.0}, "energy_without_thermal_terms_by_ωB97M-V_kJ_per_mol": -38.5, "centre": "B2", "centre's_charge": 0.96, "centre's_neighbours": [{"atoms": "B2–O5", "group": "OH₂, which leaves", "length_ang": 5.149, "bond_order": 0, "charge": -0.82, "hydrogen_bonds_accepted": 1}, {"atoms": "B2–O1", "group": "OH", "length_ang": 1.364, "bond_order": 1.02, "charge": -0.78, "hydrogen_bonds_accepted": 1, "angle_from_the_leaving_atom": 14}, {"atoms": "B2–O3", "group": "OH", "length_ang": 1.369, "bond_order": 1.02, "charge": -0.78, "hydrogen_bonds_accepted": 0, "angle_from_the_leaving_atom": 124}, {"atoms": "B2–O4", "group": "OH", "length_ang": 1.386, "bond_order": 0.96, "charge": -0.76, "hydrogen_bonds_accepted": 0, "angle_from_the_leaving_atom": 119}]}, {"point": "saddle 2", "what": "Between the two ends of its descents, B2–O7 forms.", "unstable_mode_per_cm": "170i", "that_mode_mostly_changes": ["B2–O7"], "free_energy_at_25_C_kJ_per_mol": {"ωB97M-V": 34.6, "PBE0-D3(BJ)": 30.3, "r²SCAN-D4": 17.5, "LC-ωPBE-D3(BJ)": 43.0, "CCSD(T)": 40.7, "ωB97M-V in C-PCM": 17.6}, "energy_without_thermal_terms_by_ωB97M-V_kJ_per_mol": -17.4, "centre": "B2", "centre's_charge": 0.9, "centre's_neighbours": [{"atoms": "B2–O5", "group": "OH₂, which leaves", "length_ang": 3.846, "bond_order": 0, "charge": -0.82, "hydrogen_bonds_accepted": 1}, {"atoms": "B2–O1", "group": "OH", "length_ang": 1.392, "bond_order": 0.94, "charge": -0.77, "hydrogen_bonds_accepted": 1, "angle_from_the_leaving_atom": 128}, {"atoms": "B2–O3", "group": "OH", "length_ang": 1.383, "bond_order": 0.97, "charge": -0.78, "hydrogen_bonds_accepted": 0, "angle_from_the_leaving_atom": 67}, {"atoms": "B2–O4", "group": "OH", "length_ang": 1.398, "bond_order": 0.93, "charge": -0.78, "hydrogen_bonds_accepted": 0, "angle_from_the_leaving_atom": 92}, {"atoms": "B2–O7", "group": "O(O)", "length_ang": 2.202, "bond_order": 0.2, "charge": -0.51, "hydrogen_bonds_accepted": 2, "angle_from_the_leaving_atom": 40}]}, {"point": "the products' complex", "molecules": "BH₄O₅⁻ + 4 H₂O", "free_energy_at_25_C_kJ_per_mol": {"ωB97M-V": -2.4, "PBE0-D3(BJ)": -5.8, "r²SCAN-D4": -14.3, "LC-ωPBE-D3(BJ)": 3.3, "CCSD(T)": 0.8, "ωB97M-V in C-PCM": -23.4}, "energy_without_thermal_terms_by_ωB97M-V_kJ_per_mol": -62.2, "centre": "B2", "centre's_charge": 0.89, "centre's_neighbours": [{"atoms": "B2–O5", "group": "OH₂, which leaves", "length_ang": 3.634, "bond_order": 0, "charge": -0.81, "hydrogen_bonds_accepted": 1}, {"atoms": "B2–O1", "group": "OH", "length_ang": 1.456, "bond_order": 0.83, "charge": -0.83, "hydrogen_bonds_accepted": 0}, {"atoms": "B2–O3", "group": "OH", "length_ang": 1.473, "bond_order": 0.77, "charge": -0.79, "hydrogen_bonds_accepted": 1}, {"atoms": "B2–O4", "group": "OH", "length_ang": 1.465, "bond_order": 0.78, "charge": -0.77, "hydrogen_bonds_accepted": 1}, {"atoms": "B2–O6", "group": "O(O)", "length_ang": 1.517, "bond_order": 0.67, "charge": -0.45, "hydrogen_bonds_accepted": 1}]}], "barrier": {"at_25_C_kJ_per_mol": {"ωB97M-V": 48.4, "PBE0-D3(BJ)": 44.0, "r²SCAN-D4": 38.2, "LC-ωPBE-D3(BJ)": 57.0, "CCSD(T)": 55.0, "ωB97M-V in C-PCM": 45.2}, "range_over_the_methods_kJ_per_mol": 18.8, "that_range_as_percent_of_ωB97M-V's_barrier": 39, "by_ωB97M-V_it_runs": "from the separate reactants to saddle 1", "its_parts_by_ωB97M-V_kJ_per_mol": {"energy_in_a_vacuum": -147.7, "the_continuum": 139.9, "zero_point_energy": 5.6, "thermal_enthalpy": -2.0, "minus_T_times_entropy": 52.7}, "the_same_rise_by_the_structures'_B3LYP-D4_kJ_per_mol": 37.6}, "rates": [{"celsius": 25, "barrier_by_ωB97M-V_kJ_per_mol": 48.4, "log10_of_the_rate_per_second_with_1_mol_per_L_of_etchant": {"ωB97M-V": 4.3, "PBE0-D3(BJ)": 5.1, "r²SCAN-D4": 6.1, "LC-ωPBE-D3(BJ)": 2.8, "CCSD(T)": 3.2, "ωB97M-V in C-PCM": 4.9}, "log10_of_the_dilute_rate_constant_from_the_separate_reactants_by_ωB97M-V_L_per_mol_s": 4.3}, {"celsius": 80, "barrier_by_ωB97M-V_kJ_per_mol": 58.7, "log10_of_the_rate_per_second_with_1_mol_per_L_of_etchant": {"ωB97M-V": 4.2, "PBE0-D3(BJ)": 4.9, "r²SCAN-D4": 6.7, "LC-ωPBE-D3(BJ)": 2.9, "CCSD(T)": 3.2, "ωB97M-V in C-PCM": 6.2}}], "net_reaction": {"about": "That bond's reaction with the neutral reagent, between separate molecules in the continuum with no explicit water, each at 1 mol/L but for water, which is pure. Against eight measured equilibria, ωB97M-V's net reactions are 28 kJ/mol (109%) too favourable for the four in which HF replaces a borate's OH, and 6 (47%) off on average for the rest.", "smiles": "OO + O[B-](O)(O)O >> O + OO[B-](O)(O)O", "free_energy_at_25_C_kJ_per_mol": {"ωB97M-V": -12.8, "PBE0-D3(BJ)": -12.1, "r²SCAN-D4": -16.8, "LC-ωPBE-D3(BJ)": -10.7, "CCSD(T)": -14.7, "ωB97M-V in C-PCM": -16.3}, "energy_without_thermal_terms_by_ωB97M-V_kJ_per_mol": -23.8}, "other_saddles_or_held_points": {"about": "These are the structures' own B3LYP-D4 energies, with no thermal terms, above the reactants' complex. None is on the paths above.", "list": [{"between": ["intermediate 1", "an intermediate with the bond broken and nothing in its place"], "is_a_saddle": true, "energy_kJ_per_mol": 17.2, "changing_bonds_ang": ["O–H 1.22", "O–H 1.20"]}, {"between": ["the reactants' complex", "an intermediate with the bond broken and nothing in its place"], "is_a_saddle": true, "energy_kJ_per_mol": 60.9, "changing_bonds_ang": ["B–O 2.25"]}]}, "starts_in_the_search": 9472, "series": ["O[B-:1](O)(O)[OH:2] with each etchant"], "structures_ang": {"the separate cluster": ["O -0.504 -1.265 -0.584", "B 0.000 -0.001 -0.001", "O 1.472 0.127 -0.092", "O -0.368 0.014 1.432", "O -0.599 1.120 -0.760", "H -0.178 -2.019 -0.075", "H 1.745 0.181 -1.018", "H -0.004 0.800 1.861", "H -1.563 1.042 -0.763"], "the reactants' complex": ["O -0.973 0.565 -1.529", "B 0.378 1.029 -1.156", "O 0.798 2.224 -1.894", "O 0.429 1.395 0.292", "O 1.243 -0.144 -1.433", "O 0.568 -2.634 -0.896", "O 0.176 -2.619 0.494", "O -1.551 0.875 2.095", "O 1.667 -0.601 1.814", "O -2.039 -1.179 0.257", "H -1.587 1.312 -1.532", "H 0.863 2.031 -2.839", "H 0.864 2.249 0.416", "H 2.143 0.018 -1.119", "H 0.835 -1.677 -1.072", "H -0.711 -2.143 0.464", "H -1.090 0.581 2.895", "H -0.826 1.111 1.460", "H 1.224 -1.376 1.408", "H 1.288 0.152 1.305", "H -1.689 -0.589 -0.464", "H -2.009 -0.581 1.038"], "saddle 1": ["O -0.907 0.769 -2.419", "B -1.287 -0.252 -1.559", "O -1.700 -1.470 -2.113", "O -1.913 0.106 -0.342", "O 0.533 -0.760 -0.860", "O 1.023 1.239 0.813", "O -0.255 1.352 1.524", "O 0.576 -2.652 1.202", "O 2.099 -0.654 2.271", "O 0.436 2.820 -1.184", "H -0.512 1.553 -1.967", "H -1.305 -1.626 -2.982", "H -2.258 -0.668 0.127", "H 0.463 -1.523 -0.242", "H 0.787 0.004 -0.254", "H -0.891 0.938 0.894", "H -0.278 -2.688 1.658", "H 1.106 -1.977 1.700", "H 1.723 0.120 1.736", "H 1.955 -0.422 3.200", "H -0.118 3.525 -0.818", "H 0.723 2.264 -0.387"], "intermediate 1": ["O 0.339 1.165 -0.066", "B 0.805 2.102 -0.942", "O 0.859 1.962 -2.302", "O 1.267 3.313 -0.453", "O 0.196 -1.826 2.331", "O -0.458 -1.115 -0.804", "O 0.665 -1.974 -0.428", "O 0.924 0.856 2.568", "O -2.285 -1.566 1.041", "O 0.034 -0.432 -3.261", "H 0.009 0.244 -0.423", "H 0.536 1.093 -2.658", "H 1.213 3.363 0.512", "H 0.447 -0.888 2.504", "H -0.207 -0.784 -2.342", "H 0.613 -1.967 0.560", "H 0.705 1.058 1.624", "H -0.753 -1.782 2.080", "H -2.744 -2.396 0.845", "H -1.653 -1.421 0.270", "H 0.292 1.373 3.089", "H -0.803 -0.378 -3.745"], "saddle 2": ["O 0.102 1.804 -1.155", "B 0.853 0.699 -0.764", "O 2.027 0.993 -0.094", "O 0.749 -0.544 -1.395", "O 1.036 -0.905 2.726", "O -0.941 1.458 1.406", "O -0.465 0.168 0.917", "O -2.464 -0.785 -0.402", "O -2.182 0.974 -2.432", "O 3.184 -1.217 1.111", "H -0.692 1.558 -1.687", "H 2.496 0.190 0.230", "H -0.734 2.024 0.633", "H 0.407 -0.478 2.045", "H 3.082 -2.024 0.584", "H 2.419 -1.224 1.745", "H -1.693 -0.426 0.168", "H 0.569 -1.687 3.056", "H -2.372 0.288 -1.736", "H -2.018 0.473 -3.245", "H -3.263 -0.673 0.133", "H -0.100 -0.667 -1.843"], "the products' complex": ["O 0.635 1.220 -2.805", "B 0.385 0.996 -1.389", "O 1.468 0.255 -0.719", "O 0.176 2.273 -0.704", "O -0.107 2.231 1.993", "O -0.901 0.225 -1.160", "O -0.920 -1.008 -1.925", "O -0.320 -2.366 2.203", "O -1.580 -0.085 1.478", "O 0.845 -2.356 -0.333", "H 0.641 0.378 -3.281", "H 2.330 0.510 -1.073", "H -0.489 2.814 -1.154", "H 0.771 2.065 2.368", "H 0.038 2.281 1.011", "H -0.379 -1.623 -1.362", "H -0.995 -3.053 2.310", "H -0.826 -1.534 2.000", "H -1.379 -0.042 0.510", "H -1.089 0.693 1.830", "H 0.465 -2.429 0.574", "H 1.229 -1.445 -0.375"]}, "run_times": ["search by a learned potential (OrbMol-v2) plus a model of solvation, 2 runs (13 to 22 atoms): 121 to 1,250 s each on 16 vCPUs (AMD EPYC).", "convergence of saddles, with the descents to their ends, by B3LYP-D4 in C-PCM water, in PySCF, 4 runs (22 atoms): 477 to 1,426 s each on 8 vCPUs (AMD EPYC).", "relaxation of the lowest candidates by B3LYP-D4 in C-PCM water, in PySCF, 3 runs (22 atoms): 232 to 349 s each on 8 vCPUs (AMD EPYC).", "vibrations by B3LYP-D4 in C-PCM water, in PySCF, 5 runs (22 atoms): 319 to 471 s each on 16 vCPUs (AMD EPYC).", "search by a learned potential (OrbMol-v2) plus a model of solvation, 4 runs (3 to 10 atoms): 10 to 315 s each on 4 vCPUs (AMD EPYC).", "relaxation of the lowest candidates by B3LYP-D4 in C-PCM water, in PySCF, 5 runs (3 to 13 atoms): 17 to 130 s each on 4 vCPUs (AMD EPYC, Intel Xeon).", "vibrations by B3LYP-D4 in C-PCM water, in PySCF, 5 runs (3 to 13 atoms): 7 to 184 s each on 4 vCPUs (AMD EPYC, Intel Xeon).", "def2-TZVPD single points in PySCF, in four functionals in SMD water, and in ωB97M-V also in C-PCM and a vacuum, 10 runs (3 to 22 atoms): 18 to 551 s each on 4 vCPUs (AMD EPYC, Intel Xeon)."]}